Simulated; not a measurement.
{"formula": "Ba3SrRe2O9", "space_group": "P6_3/m", "property": "relaxed structure and formation energy", "method": {"name": "r²SCAN", "program": "dft", "known_error": "On oxides and halides in our tests, it missed measured formation enthalpies by 0.07 eV per atom and volumes by 1% on average. Its competing phases and elements may have used any of our builds. Put on one zero, their energies agreed within 0.13 meV per atom in nine of ten, but about one magnetic run in fifty ended in another state."}, "notes": ["A learned potential took the relaxation's first steps, and DFT finished it. No distortion of lower symmetry was looked for, except any that an order of spins or orbitals brings, so the crystal may be unstable against one.", "The values with spin–orbit coupling rest on a further run, with no atom moved and the spins started along c. All the others leave it out.", "The hull is built from a list of measured and predicted phases of these elements, in the same method. Most of those were relaxed by a learned potential and then loosely by DFT, which in a few left the potential's cell as it was.", "In our tests the cohesive energies of 22 transition metals missed by 0.4 eV per atom on average, and a compound carries its elements' errors in proportion.", "A label such as Ba1 counts that element's sites, in the structure's order.", "The formation energy is relative to bcc Ba, fcc Sr (ferromagnetic in r²SCAN, unlike the real metal; the moments lower that metal by about 8 meV per Sr atom), hcp Re and O₂ molecules.", "Our list of phases has no other structure of this formula, so none was compared.", "Its gap is called direct or indirect in the zone of the magnetic cell, which is twice as large as the crystal's primitive cell and folds its bands.", "Its band edges weren't searched for again with spin–orbit coupling, so its gap with that may be too wide. Its two gaps alone don't show whether spin–orbit coupling has inverted the bands.", "With spin–orbit coupling a gap in r²SCAN is usually too narrow, unless the bands are inverted, so it needn't be nearer the real one than the gap without.", "The magnetic orders were compared without spin–orbit coupling, which is strong on Re, and can change which is lowest.", "r²SCAN can choose the wrong magnetic order, or give one to a crystal that really has none."], "caution": "Some of these results are doubtful; see the notes after them.", "values": {"formation_energy_eV_per_atom": -2.57, "energy_above_hull_meV_per_atom": 15, "cohesive_energy_eV_per_atom": 5.81, "band_gap_eV": 0.22, "gap_is_direct": true, "least_direct_gap_eV": 0.22, "density_g_per_cm3": 7.26, "volume_Å3_per_atom": 15.49, "magnetic_order": "antiferromagnetic", "kind_of_order_is_decided_in_this_method": true, "net_moment_μB_per_formula_unit": 0.0, "formation_energy_with_spin_orbit_eV_per_atom": -2.562, "band_gap_with_spin_orbit_eV": 0.09, "dimensions_of_bonding": 3, "is_polar": false, "nearest_neighbours_Å": {"Re–O": 1.89, "Sr–O": 2.42, "Ba–O": 2.74}, "neighbours": {"Ba1": "12 O (3 at 2.81, 6 at 2.92 and 3 at 3.26 Å) [distorted BaO₁₂ anticuboctahedron]", "Ba2": "12 O (6 at 2.74 to 2.82 and 6 at 3.26 to 3.44 Å) [distorted BaO₁₂ cuboctahedron]", "Sr": "6 O at 2.42 Å [SrO₆ octahedron]", "Re": "6 O (3 at 1.89 and 3 at 2.10 Å) and 1 Re at 2.39 Å [ReO₆ octahedron, uneven bonds, angles 87 to 95°]", "O1": "2 Re at 2.10 Å (69° apart) and 4 Ba (2 at 2.74, 1 at 2.81 and 1 at 3.26 Å)", "O2": "1 Re at 1.89 Å, 1 Sr at 2.42 Å and 4 Ba at 2.82 to 3.44 Å"}, "shortest_distances_of_other_pairs_Å": {"Ba–Re": 3.61, "Ba–Sr": 3.65}, "lowest_mixture_of_other_formulas": [{"formula": "Ba2SrReO6", "space_group": "R-3", "share_of_atoms": 0.667, "formation_energy_eV_per_atom": -2.698, "structure_is_from": "OQMD"}, {"formula": "BaReO3", "space_group": "C2/m", "share_of_atoms": 0.333, "formation_energy_eV_per_atom": -2.357, "structure_is_from": "our own calculations"}], "energy_above_that_mixture_meV_per_atom": 15}, "structure": {"cell": {"a": 6.062, "c": 14.604}, "sites": [["Ba", "2a", 0, 0, 0.25], ["Ba", "4f", "1/3", "2/3", 0.1086], ["Sr", "2b", 0, 0, 0], ["Re", "4f", "1/3", "2/3", 0.668], ["O", "6h", 0.4665, 0.0073, 0.25], ["O", "12i", 0.1457, 0.3642, 0.6]], "relaxed_in": "r²SCAN", "before_relaxation": {"source": "a guess, made by putting other elements into another crystal's structure, and relaxing or resizing it with learned potentials", "space_group": "P6_3/m", "cell": {"a": 6.072, "c": 14.572}, "sites": [["Ba", "2a", 0, 0, 0.25], ["Ba", "4f", "1/3", "2/3", 0.1097], ["Sr", "2b", 0, 0, 0], ["Re", "4f", "1/3", "2/3", 0.6681], ["O", "6h", 0.4733, 0.0075, 0.25], ["O", "12i", 0.1527, 0.3653, 0.6001]]}}, "notes_on_the_results": {"notes": ["Through its 12 O, Ba1 shares faces with 6 Ba, 2 Sr and 6 Re, and corners with 12 Ba. Through its 12 O, Ba2 shares faces with 7 Ba, 3 Sr and 4 Re, and corners with 9 Ba and 3 Re. Through its 6 O, Sr shares faces with 8 Ba, and corners with 6 Re. Through its 6 O, Re shares faces with 7 Ba and 1 Re, and corners with 3 Ba and 3 Sr.", "The relaxed crystal is itself among the listed phases, one built by analogy with a form of Ba₃SrTa₂O₉.", "Without a U, the gap in r²SCAN of a compound with moments on an open d shell can be several times too narrow."]}, "run_times": {"relaxation_and_ground_state": ["The learned potential PET-MAD, first guess at the structure, which DFT may not use (30 atoms): 14 s on 4 vCPUs (AMD EPYC).", "r²SCAN single point, 2 runs (30 atoms): 23 s (50 k-points, light settings) and 45 s (32 k-points, spin-polarised) on 4 vCPUs (Intel Xeon).", "r²SCAN single point, 13 runs (spin-polarised): from 15 s (30 atoms, 50 k-points, light settings) to 2.3 min (60 atoms, 36 k-points, light settings) on 16 vCPUs (Intel Xeon), summing to 12 min.", "r²SCAN relaxation, 5 runs (spin-polarised): from 19 s (30 atoms, 108 k-points, 7 steps) to 2.8 min (30 atoms, 108 k-points, 6 steps) on 16 vCPUs, summing to 8.1 min.", "r²SCAN single point with band energies, 4 runs (60 atoms, spin-polarised): from 51 s (16 k-points, bands at 10 k-points) to 4.8 min (54 k-points, bands at 82 k-points) on 16 vCPUs (Intel Xeon), summing to 9.6 min.", "r²SCAN+SOC single point with band energies (60 atoms, 16 k-points, bands at 10 k-points): 5.2 min on 16 vCPUs (Intel Xeon).", "Together these used 9.4 vCPU-hours."]}}